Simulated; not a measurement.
{"formula": "Ca3Fe3SbSi2O14", "space_group": "P321", "property": "dielectric response", "method": {"name": "r²SCAN+U (U = 2.5 eV on Fe) finite displacements for the vibrations and the Born charges, by forces and Berry phases, and HSE06 perturbation theory for the electronic permittivity, at 0 K, in its magnetic order and averaged over that order's domains", "program": "dft", "known_error": "In our tests of this method on magnetic insulators in which HSE06 gave a value, most of them with a U, the electronic permittivity was typically 5% from the measured one (12 crystals, whose mean errors reached 10%), and the static one typically 7% (15, many measured at room temperature, whose mean errors reached 21%)."}, "notes": ["Perturbation theory here doesn't take r²SCAN with spin, so the electronic permittivity is HSE06's, on the same structure.", "The indices and the reflectance, at normal incidence, hold well below the gap and above the vibrations, and the polarisability is by Clausius and Mossotti's relation. A single permittivity is a mean over directions, and the single index and the reflectance follow from the mean electronic permittivity. The principal indices are listed lowest first, and the birefringence is their spread.", "Tensors have x along a and y in the plane of a and b, and a Born tensor is that of the atom at its site's listed position, with a row for each direction of the field. An element's sites are numbered in the structure's order.", "The listed frequencies are harmonic, at Γ and transverse, with each degenerate set given once, and a negative one is imaginary. Stability away from Γ wasn't calculated.", "The values leave out spin–orbit coupling.", "The remaining notes are on the crystal's structure and ground state.", "In our tests on oxides, the gap in r²SCAN with a U missed measured ones by 0.5 eV on average, and was about as often too wide as too narrow.", "r²SCAN+U can choose the wrong magnetic order, or give one to a crystal that really has none."], "caution": "Some of these results are doubtful; see the notes after them.", "structure": {"cell": {"a": 8.125, "c": 5.078}, "sites": [["Ca", "3e", 0.4268, 0, 0], ["Fe", "3f", 0.7499, 0, 0.5], ["Sb", "1a", 0, 0, 0], ["Si", "2d", "1/3", "2/3", 0.4467], ["O", "2d", "1/3", "2/3", 0.762], ["O", "6g", 0.0784, 0.2227, 0.7673], ["O", "6g", 0.1548, 0.6766, 0.3099]], "relaxed_in": "r²SCAN+U (U = 2.5 eV on Fe)", "starting_structure": "a calculated one from the Materials Cloud three-dimensional crystals database, as copied in the data set Massive Atomic Diversity"}, "values": {"static_permittivity": null, "electronic_permittivity": 3.38, "ionic_permittivity": null, "refractive_index": 1.84, "principal_refractive_indices": [1.823, 1.823, 1.867], "birefringence": 0.044, "reflectance_below_the_gap": 0.087, "electronic_polarisability_Å3_per_formula_unit": 30.6, "static_permittivity_tensor": null, "electronic_permittivity_tensor": [[3.32, 0, 0], [0, 3.32, 0], [0, 0, 3.48]], "born_charges_e": [{"site": "Ca", "mean": 2.57, "tensor": [[2.86, 0, 0], [0, 2.25, 0.04], [0, -0.14, 2.61]]}, {"site": "Fe", "mean": 3.07, "tensor": [[3.35, 0, 0], [0, 2.74, 0.27], [0, -0.38, 3.12]]}, {"site": "Sb", "mean": 4.58, "tensor": [[3.79, 0, 0], [0, 3.79, 0], [0, 0, 6.16]]}, {"site": "Si", "mean": 3.24, "tensor": [[3.55, 0.26, 0], [-0.26, 3.55, 0], [0, 0, 2.64]]}, {"site": "O1", "mean": -1.81, "tensor": [[-1.68, -0.03, 0], [0.03, -1.68, 0], [0, 0, -2.07]]}, {"site": "O2", "mean": -2.04, "tensor": [[-1.76, -0.12, 0.55], [-0.01, -1.83, 0.37], [0.58, 0.35, -2.52]]}, {"site": "O3", "mean": -2.02, "tensor": [[-2.91, 0.3, 0.06], [0.43, -1.6, -0.22], [0.02, -0.22, -1.56]]}], "infrared_active_frequencies_cm-1": [-15, 24, 75, 87, 129, 129, 153, 156, 191, 211, 224, 245, 251, 270, 296, 300, 306, 328, 335, 437, 449, 489, 534, 537, 553, 592, 605, 610, 627, 696, 849, 869, 905, 981], "permittivity_that_each_adds": null, "other_optical_frequencies_cm-1": [155, 187, 220, 256, 355, 562, 612, 734, 873, 983], "highest_polar_longitudinal_frequency_cm-1": 1018}, "ground_state": {"method": "r²SCAN+U", "program": "dft", "energy_above_hull_meV_per_atom": 42, "magnetic_order": "ferrimagnetic", "kind_of_order_is_decided_in_this_method": false}, "notes_on_the_results": {"notes": ["The static permittivity is too unsure to count as a result. A polar vibration, at 15i cm⁻¹, is too near zero to tell whether the crystal would distort, since for such a vibration a real frequency under 31 cm⁻¹ can't be told from an imaginary one. From the electrons and the real vibrations alone, the static permittivity would be 123 in the plane of a and b and 9.54 along c, with a mean of 85.0.", "The lowest optical vibration's kinetic energy is 78% O and 20% Ca, and the highest one's 56% O and 44% Si.", "By site, the lowest vibration's kinetic energy is 65% O3, 20% Ca and 12% O2.", "For comparison, the crystal was relaxed again and calculated wholly in PBEsol, with a U of 3.5 eV on Fe. Its volume there is 0.7% smaller. That gives a mean electronic permittivity of 4.04 and no firm static one, with the lowest vibration at 26i cm⁻¹. That relaxation, and any run in PBEsol with phonons or Berry phases, count in this record's times, but not in its values.", "The remaining notes are on the crystal's structure and ground state.", "The magnetic order is undecided, since most of the net moment is that of Fe spins, alone or in chains or layers, on which the other spins' couplings largely cancel, and no order was obtained that differs only in that these alternate.", "A non-collinear magnetic order, of which none was calculated, is likely to be lower."]}, "run_times": {"this_property": ["r²SCAN+U finite-difference Γ-point phonons with their ground state (23 atoms, 36 k-points, spin-polarised): 24 min on 16 vCPUs (AMD EPYC).", "r²SCAN+U single point with Berry-phase polarisation, 70 runs (23 atoms, 45 k-points, spin-polarised): 66 s to 2.0 min each on 16 vCPUs (AMD EPYC), summing to 89 min.", "HSE06 single point (23 atoms, 9 k-points, spin-polarised): 30 s on 16 vCPUs (AMD EPYC).", "HSE06 DFPT permittivity and Born charges with their ground state (23 atoms, 9 k-points, spin-polarised): 7.3 min on 16 vCPUs (AMD EPYC).", "PBEsol+U single point (23 atoms, 36 k-points, spin-polarised): 21 s on 4 vCPUs (AMD EPYC).", "PBEsol+U single point (23 atoms, 144 k-points, spin-polarised): 21 s on 16 vCPUs (AMD EPYC).", "PBEsol+U relaxation (23 atoms, 36 k-points, spin-polarised, 6 steps): 19 s on 16 vCPUs (AMD EPYC).", "PBEsol+U single point with band energies, 3 runs (23 atoms, 144 k-points, spin-polarised): from 36 s (bands at 15 k-points) to 56 s (bands at 88 k-points) on 16 vCPUs (AMD EPYC), summing to 2.4 min.", "PBEsol+U DFPT Γ-point phonons, permittivity and Born charges with their ground state (23 atoms, 48 k-points, 360-point k-mesh for the field's response in a reduced basis, spin-polarised): 28 min on 32 vCPUs (AMD EPYC).", "Together these used 48 vCPU-hours."]}}